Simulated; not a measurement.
{"formula": "Sc3MgZr4", "space_group": "P-1", "property": "relaxed structure and formation energy", "method": {"name": "r²SCAN", "program": "dft", "known_error": "On alloys and other crystals with few anions or none in our tests, it missed measured formation enthalpies by 0.05 eV per atom and volumes by 1.5% on average. Its competing phases and elements may have used any of our builds. Put on one zero, their energies agreed within 0.13 meV per atom in nine of ten, but about one magnetic run in fifty ended in another state."}, "notes": ["A learned potential took the relaxation's first steps, and DFT finished it. No distortion of lower symmetry was looked for, except any that an order of spins or orbitals brings, so the crystal may be unstable against one.", "The hull is built from a list of measured and predicted phases of these elements, in the same method. Most of those were relaxed by a learned potential and then loosely by DFT, which in a few left the potential's cell as it was.", "In our tests the cohesive energies of 22 transition metals missed by 0.4 eV per atom on average, and a compound carries its elements' errors in proportion.", "The states at the Fermi level are averaged over about 0.1 eV.", "A label such as Sc1 counts that element's sites, in the structure's order.", "The formation energy is relative to hcp Sc (ferromagnetic in r²SCAN, unlike the real metal; the moments lower that metal by about 40 meV per Sc atom), hcp Mg and ω-Zr (lower in r²SCAN than its usual form).", "Our list of phases has no other structure of this formula, so none was compared."], "values": {"formation_energy_eV_per_atom": 0.053, "energy_above_hull_meV_per_atom": 78, "cohesive_energy_eV_per_atom": 4.52, "band_gap_eV": 0.0, "states_at_fermi_level_per_eV_per_atom": 1.07, "unenhanced_sommerfeld_coefficient_mJ_per_K2_per_mol_of_atoms": 2.53, "density_g_per_cm3": 4.58, "volume_Å3_per_atom": 23.78, "magnetic_order": "none", "dimensions_of_bonding": 3, "is_polar": false, "nearest_neighbours_Å": {"Sc–Zr": 3.0, "Zr–Zr": 3.04, "Sc–Mg": 3.1, "Sc–Sc": 3.13}, "neighbours": {"Sc1": "2 Zr at 3.00 Å, 2 Mg at 3.10 Å and 4 Sc (2 at 3.13 and 2 at 3.14 Å)", "Sc2": "3 Sc (2 at 3.13 and 1 at 3.14 Å), 7 Zr at 3.16 to 3.39 Å and 2 Mg at 3.39 and 3.51 Å", "Mg": "6 Sc (2 at 3.10, 2 at 3.39 and 2 at 3.51 Å), 2 Mg at 3.13 Å and 4 Zr at 3.40 Å", "Zr1": "4 Sc at 3.00 to 3.25 Å, 5 Zr (1 at 3.04, 1 at 3.10 and 3 at 3.13 Å) and 2 Mg at 3.40 Å", "Zr2": "8 Zr at 3.04 to 3.24 Å and 4 Sc at 3.28 to 3.39 Å [anticuboctahedron]"}, "lowest_mixture_of_other_formulas": [{"formula": "Sc2MgZr", "space_group": "P4/mmm", "share_of_atoms": 0.5, "formation_energy_eV_per_atom": -0.032, "structure_is_from": "OQMD"}, {"formula": "ScZr8", "space_group": "P6/mmm", "share_of_atoms": 0.422, "formation_energy_eV_per_atom": -0.02, "structure_is_by_analogy": true}, {"formula": "Sc", "share_of_atoms": 0.078}], "energy_above_that_mixture_meV_per_atom": 78}, "structure": {"cell": {"a": 3.132, "b": 6.159, "c": 10.488, "alpha": 103.78, "beta": 90.81, "gamma": 103.86}, "sites": [["Sc", "1a", 0, 0, 0], ["Sc", "2i", 0.0997, 0.6463, 0.7391], ["Mg", "1e", 0.5, 0.5, 0], ["Zr", "2i", 0.1903, 0.8784, 0.2522], ["Zr", "2i", 0.3618, 0.2367, 0.5149]], "relaxed_in": "r²SCAN", "before_relaxation": {"source": "a calculated one from the Alexandria database", "space_group": "P-1", "cell": {"a": 3.138, "b": 6.157, "c": 10.418, "alpha": 103.81, "beta": 90.65, "gamma": 103.99}, "sites": [["Sc", "1a", 0, 0, 0], ["Sc", "2i", 0.0985, 0.6479, 0.7376], ["Mg", "1e", 0.5, 0.5, 0], ["Zr", "2i", 0.1921, 0.8766, 0.2508], ["Zr", "2i", 0.3621, 0.2393, 0.5153]]}}, "notes_on_the_results": {"notes": ["No lower state came from starting with parallel or opposed spins."]}, "run_times": {"relaxation_and_ground_state": ["The learned potential PET-MAD, first guess at the structure, which DFT may not use (8 atoms): 12 s on 4 vCPUs (AMD EPYC).", "r²SCAN single point, 2 runs (8 atoms): 17 s (198 k-points, light settings) and 23 s (56 k-points, spin-polarised) on 4 vCPUs (AMD EPYC).", "r²SCAN single point, 21 runs: from 7 s (8 atoms, 216 k-points, light settings) to 30 s (8 atoms, 198 k-points, spin-polarised, light settings) on 16 vCPUs, summing to 5.8 min.", "r²SCAN relaxation (8 atoms, 216 k-points, 6 steps): 25 s on 16 vCPUs (AMD EPYC).", "r²SCAN single point with band energies (8 atoms, 252 k-points, bands at 664 k-points): 20 s on 16 vCPUs (AMD EPYC).", "Together these used 1.8 vCPU-hours."]}}